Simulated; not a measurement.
{"step": "BBB* → B2* + B*", "face": "tetragonal MoSi₂(112)", "about": "Part of a survey of atoms and small clusters of C, B, Si and P, some with N or O, which a precursor or co-reactant might leave in the thermal atomic layer deposition of MoSi2 on itself. The slab was cut from the crystal at rev-vdW-DF2's lattice (a = 3.215, c = 7.867 Å), and is 8.3 Å thick, with its lowest 57% of atoms held and Si outermost. In rev-vdW-DF2 it had the lowest surface energy of 19 endings of 9 low-index faces that aren't polar, each in its smallest cell, at chemical potentials midway between those of the film's equilibria with its two neighbouring solids. In rev-vdW-DF2's tests of this slab with Cl, CO and an adatom, a finer k-mesh than the energies' moved an energy of adsorption by up to 0.02 eV (1.8%), a wider cell (where the site was the same) by 0.03 eV (2.3%), and more held layers by 0.09 eV (7.4%), where the percentages are of those energies' mean size. Its outer atoms shift off their symmetric places, in patterns that lie within 0.02 eV a cell of one another. The film is taken to be this form of the crystal, though it may grow in another, or be amorphous.", "method": "Plane-wave PAW DFT in our DFT code. rev-vdW-DF2 made the structures and vibrations, from starts that learned potentials proposed, and r²SCAN+rVV10, optB88-vdW and RPBE are single points on those structures. optB88-vdW is close kin to rev-vdW-DF2, so their agreement shows little, and RPBE has no dispersion, so it binds large fragments too weakly. A star marks what is adsorbed. Each fragment is alone in its cell on a clean face, where a film that grows is crowded and rough. Energies are electronic, with no zero-point energy unless they say so. The slab is Mo24Si60, with its lowest 48 atoms held, in a cell of 1.24 nm² by 22.5 Å, with a dipole correction. Its k-mesh is 2×2 shifted for structures and 3×3 for energies, which are extrapolated from a Gaussian smearing of 0.2 eV. Each energy had a search for lower electronic states. rev-vdW-DF2's also tested for a magnet, and the other methods have spin only where it found one. Wavenumbers are with the slab held still, so by the reduced mass the stretch of a bond to one of its atoms is too low, by up to about half where that atom is much the lighter. Reactants and products are each at their lowest found, and apart, from runs that aren't among those timed here. Atoms count as bonded within 1.22 times the sum of their covalent radii plus 0.1 Å, and hollows of different stacking aren't told apart.", "search": "The learned potential PET-MAD began 18 scans and 40 guesses with the bonds half made, and refined the lowest, which it also tried at 24 other places. Another learned potential climbed from 32 copies of the lowest tops. DFT tried 1 of the lowest paths, and a lower one may exist. Moves between sites and conformers are taken to be faster than the step. One calculator jumped between all these structures, which is the likely cause of any warning on its trajectory's energy.", "known_errors": ["Against 15 barriers of small molecules on Ru, Rh, Ir and NiAl, derived from measurements (three are those of functionals that match molecular beams, one of them RPBE), the mean absolute error was 0.41 eV (46% of the mean size) in rev-vdW-DF2, 0.50 (55%) in r²SCAN+rVV10, 0.35 (39%) in optB88-vdW and 0.16 (18%) in RPBE. On average rev-vdW-DF2 put the 7 from the gas 0.56 eV (77%) too low, the 5 splittings on the surface 0.29 eV (31%) too low and the 3 recombinations 0.28 eV (22%) too high. In rev-vdW-DF2, 29 differences between them of over 0.2 eV (0.87 on average) were 58% off, and 86% had the right sign. So rev-vdW-DF2 missed our pass mark (0.2 eV and 25%, with differences under 50% off and 85% right in sign). RPBE met it. Trends between faces are barely tested. No measured case had a halogen, a precursor or a large ligand, or was on Mo or a silicide.", "No measured case had B, Si, P, a bare cluster or a C–C scission, and the error in an energy of formation grows with each atom.", "A random 162 steps were searched again on PET-MAD alone, about three times as hard and from another seed. In rev-vdW-DF2 its top was over 0.1 eV lower (about 14% of a typical barrier) in 24, and that much higher in 11. Only 10 of the lower ones were converged saddles that lead to the products, and those were at most 0.5 eV lower.", "As a test of the program alone, VASP made r²SCAN+rVV10 single points on the same structures for 1099 steps of smaller fragments without spin. Its barriers differed from our DFT code's by a mean 0.004 eV (0.6% of their mean size), and by at most 0.03."], "outcome": "The top is a saddle that was converged on DFT's forces, with a negative curvature along its mode. DFT relaxations from its two sides gave the structures before and after it. Those could stop at 0.05 eV/Å, so either may be a shelf and no true minimum.", "top_above_the_reactants_eV": {"rev-vdW-DF2": 1.11, "r²SCAN+rVV10": 1.08, "optB88-vdW": 1.0, "RPBE": 1.12, "range": "0.12 eV, 11% of their mean size (0.11 eV without RPBE)"}, "reaction_energy_eV": {"rev-vdW-DF2": 0.25, "r²SCAN+rVV10": 0.27, "optB88-vdW": 0.13, "RPBE": 0.35, "range": "0.22 eV, 88% of their mean size (0.14 eV without RPBE)", "signs": "agree"}, "rates": {"about": "By transition-state theory, at kT/h over the highest in free energy of the top and the two sides, with no tunnelling, diffusion or count of equivalent paths. Where two fragments meet, a constant is per site, and is to be multiplied by both coverages. The adsorbate's atoms vibrate harmonically on a rigid slab, with imaginary modes and those under 50 cm⁻¹ raised to that, which understates the entropy of what is loosely bound.", "°C": [200, 300, 400], "forward": {"rev-vdW-DF2_zero_point_change_to_the_top_eV": -0.01, "rev-vdW-DF2_prefactor_over_the_top_at_300_°C_per_s": "5.0e+12", "log10_rate_constant_per_s": {"rev-vdW-DF2": [0.9, 3.0, 4.5], "r²SCAN+rVV10": [1.3, 3.3, 4.7], "optB88-vdW": [2.1, 4.0, 5.3], "RPBE": [0.9, 3.0, 4.4], "range": [1.2, 1.0, 0.9], "range_without_RPBE": [1.2, 1.0, 0.8]}}, "backward": {"rev-vdW-DF2_zero_point_change_to_the_top_eV": -0.03, "rev-vdW-DF2_prefactor_over_the_top_at_300_°C_per_s": "7.0e+12", "log10_rate_constant_per_s": {"rev-vdW-DF2": [3.9, 5.5, 6.6], "r²SCAN+rVV10": [4.4, 5.9, 7.0], "optB88-vdW": [3.8, 5.4, 6.6], "RPBE": [4.9, 6.4, 7.3], "range": [1.1, 1.0, 0.7], "range_without_RPBE": [0.6, 0.5, 0.4]}}}, "in_rev-vdW-DF2": {"apart": {"BBB*": "B to 1 Mo and 2 Si (×2); B to 1 Mo and 3 Si", "B*": "B to 3 Mo and 4 Si", "B2*": "B to 1 Mo and 1 Si; B to 1 Mo and 2 Si"}, "along_the_path": {"before": {"eV_against_the_top_on_the_structures_mesh": -1.05, "parting_B1–B2_Å": 1.68, "bonded": "B to 1 Mo and 3 Si; B to 1 Mo and 2 Si (×2)"}, "top": {"eV_against_the_top_on_the_structures_mesh": 0.0, "parting_B1–B2_Å": 2.92, "bonded": "B to 1 Mo and 4 Si; B to 1 Mo and 2 Si (×2)"}, "after": {"eV_against_the_top_on_the_structures_mesh": 0.0, "parting_B1–B2_Å": 3.1, "bonded": "B to 1 Mo and 4 Si; B to 1 Mo and 1 Si; B to 1 Mo and 2 Si"}}, "at_the_top": {"bonds_to_the_slab_Å": {"B1–Si(s)": [2.0, 2.0, 2.19, 2.19], "B1–Mo(s)": [2.45], "B2–Si(s)": [1.93, 2.5], "B2–Mo(s)": [2.34], "B3–Si(s)": [1.95, 1.96], "B3–Mo(s)": [2.49]}, "own_bonds_Å": {"B2–B3": 1.59}, "bader_charge_e": -3.17, "bader_charges_e": {"B1": -1.43, "B2": -0.91, "B3": -0.84}, "work_function_eV": {"clean": 4.58, "with_it": 4.84}, "d_band_centre_of_the_bonded_atoms_when_clean_eV": -0.28, "largest_move_of_a_slab_atom_Å": 0.96, "wavenumbers_cm-1": "129 348 365 398 407 507 644 676 1113", "structure_Å": "B1 0.00 0.00 0.22; B2 2.44 -1.39 1.04; B3 3.31 -0.06 1.03; Si(s) 0.74 -0.39 -1.80; Mo(s) -0.09 2.03 -1.15; Si(s) 1.79 0.90 0.27; Si(s) -0.91 -1.88 -0.45; Si(s) -1.91 0.60 0.05; Mo(s) 3.17 -1.22 -1.17; Si(s) 1.69 -2.94 0.16; Si(s) 5.04 0.31 0.19"}}, "doubts": ["Some of these results are doubtful; see the notes after them."], "notes_on_the_results": {"doubts": ["B* moves an atom of the slab by 1.0 Å, so it doesn't simply lie on the face as that was cut.", "B* has an atom of B sunk below the slab's outer ones, and lies 0.69 eV in rev-vdW-DF2 under its lowest pose without that. Sites under a face weren't sought, so another face's or fragment's may have been missed.", "On a rigid slab the saddle has no imaginary mode, so its lowest one is left out of the rates.", "The top moves an atom of the slab by 0.96 Å, so it doesn't simply lie on the face as that was cut."]}, "run_times": ["a search for a fragment's poses with the learned potential PET-MAD (87 atoms): 471 s on 16 vCPUs (AMD EPYC).", "a search for a step's saddles with the learned potential PET-MAD (87 atoms): 1,252 s on 16 vCPUs (AMD EPYC).", "rev-vdW-DF2 search for a saddle and its ends in our DFT code, with the learned potential PET-MAD choosing the steps (87 atoms): 393 s on 16 vCPUs (Intel Xeon).", "rev-vdW-DF2 relaxation of a slab in our DFT code (84 atoms): 23 s on 16 vCPUs (AMD EPYC).", "rev-vdW-DF2 single point on a slab in our DFT code, with a search for lower electronic states, 3 runs (84 to 87 atoms): 14 to 176 s each on 16 vCPUs (AMD EPYC).", "r²SCAN+rVV10 single point on a slab in our DFT code, with a search for lower electronic states, 2 runs (84 to 87 atoms): 67 to 264 s each on 16 vCPUs (AMD EPYC, Intel Xeon).", "optB88-vdW single point on a slab in our DFT code, with a search for lower electronic states, 2 runs (84 to 87 atoms): 36 to 51 s each on 16 vCPUs (AMD EPYC, Intel Xeon).", "RPBE single point on a slab in our DFT code, with a search for lower electronic states, 2 runs (84 to 87 atoms): 15 to 44 s each on 16 vCPUs (AMD EPYC).", "searches for saddles and their ends with a learned potential, and not DFT (87 atoms): 28 s on one shared H100.", "rev-vdW-DF2 force constants of an adsorbate by finite differences in our DFT code (87 atoms): 303 s on 16 vCPUs (AMD EPYC)."]}